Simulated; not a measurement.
{"title": "A matched pair for the selective deposition of HfO₂: HfCp(NMe₂)₃, with SiMe₂(nBu)(NMe₂) as the inhibitor, on W(110) and on SiO₂", "precursor": "HfCp(NMe₂)₃ [(cyclopentadienyl)tris(dimethylamido)hafnium]", "inhibitor": "SiMe₂(nBu)(NMe₂) [butyl(dimethylamino)dimethylsilane]", "co-reactant": "H₂O [water]", "series": ["Selective deposition: HfCp(NMe₂)₃ [(cyclopentadienyl)tris(dimethylamido)hafnium], after each inhibitor, on two surfaces. The first is bare W(110), and the second is amorphous SiO₂ with 4.1 OH per nm²"], "method": "Plane-wave PAW DFT, on periodic slabs. Learned potentials quenched any glass and proposed the poses and paths, and r²SCAN+rVV10 refined the lowest, so it gives the structures, bond lengths and charges. The other functionals' energies are single points on those structures, with hybrids only where the slab has a gap. A lower pose or path may exist, and only a few sorts of first reaction were searched. On a layer those were up to three sorts at what is left of the surface, and one attack on the inhibitor.", "known_errors": "Such calculations failed our test of whether they predict a measured selectivity. A kinetic rule, which we fixed beforehand, turned their energies into a call of growth on one surface, on the other, or with no selectivity. It was right for 22 of 50 published cases (44%), where always saying “no selectivity” is right for 25. Of the 25 selective cases it got 6 and had 3 backwards, and it called 9 of the other 25 selective. Where all the functionals agreed it was right for 19 of 38. On 24 further cases it got 11, as does that same guess. This tests the slabs, the energies and that rule together, and says nothing of any one energy's accuracy. The simpler comparisons of rates that are given here weren't tested themselves, and neither they nor the methods' agreement should be read as a forecast of whether or where a film grows. Each surface is one small, ideal patch, which is taken to stay as it is. A rate is that of the most reactive site that was found, however scarce, so a face with few such sites can seem as reactive as one with many. Steps, grain boundaries, dirt, later reactions, the precursor's decomposition in the gas and the growth of nuclei are left out, so a ratio of first steps' rates isn't a film's selectivity. This method's transition states missed our check against measurements: r²SCAN+rVV10 put 18 of 19, mostly of small molecules on silicon and metals, lower against the gas than experiments do, and was off by 0.38 eV on average (76% of their mean size, or 3.7 decades in a rate at 250 °C), and rev-vdW-DF2 by 0.30 eV (59%). A second check judged r²SCAN+rVV10's mean errors by pass marks that we fixed beforehand. Its measurements are mostly of small molecules, and its desorptions mostly of weakly bound ones, near 200 K. The 55 free-energy barriers to desorption from metals were 22% off, mostly too high, which passes, but is no better than guessing one value for all (rev-vdW-DF2 was 30% off, mostly too low, and misses). Without Au and Ag r²SCAN+rVV10's error is 32%, which would miss. The 31 on bare oxides and graphite were 18% off, which passes (rev-vdW-DF2 was 29% off, and misses). The 20 prefactors of desorption were 1.5 decades off, mostly too high, which only just passes, but is no better than guessing one value for all. The 16 free-energy barriers to a first reaction on metals were 26% off, mostly too low, which misses (rev-vdW-DF2 was 26% off, mostly too low, and misses). The 14 free-energy barriers to a layer's decomposition on metals were 51% off, mostly too high, which misses, and is no better than guessing one value for all (rev-vdW-DF2 was 50% off, and misses). The worst was four times too high, in a perfect layer that left its fragments no free site, and 3 more layers gave no value. The 10 chances that a precursor reacts at a collision were 4.2 decades off, too high in 8, which misses, and is no better than guessing one value for all (rev-vdW-DF2 was 4.0 decades off, too high in 8, and misses). About half of those references are our estimates from the dose that saturates a face, whereas the calculation is for its best site. The 12 chances that H₂ or CH₄ reacts at a collision with a metal were 1.6 decades off, too high in 12, which passes (rev-vdW-DF2 was 1.0 decades off, too high in 10, and passes). The 43 full layers' densities were 27% off, which misses. On metals the outcome was right for 42 of 43 molecules that react on heating, and 18 of 27 that leave whole, which misses. Another 5 of its slowest cases hadn't ended. No rate was checked for a precursor of Mo, Ru or Hf, on a native oxide, or for any precursor on a layer. The SiO₂ slab isn't in its lowest form. The values here count from the slab as it was prepared, unless they say otherwise.", "definitions": "Energies are electronic ones, in eV, with no zero-point term. A binding energy, a top and a reaction energy count from the surface and the molecule apart, and are negative where they lie lower. A reaction's top is its highest saddle, or what stands in for one, and its products may lie higher still. Its barrier is that top above the whole molecule's bound state, as it's given. No barrier was searched between that state and the gas or a path's start, so the desorption barrier is taken as the binding's size. A reaction's values are those of the site where its path was followed, and its product may lie lower at another. A table of the fastest reaction's rates takes each method's own fastest at each temperature. But on a layer each reaction's way in from the gas was followed too, and gives the top where it's the harder step. A layer's loss counts from the intact layer, with any co-reactant apart. It's that of one of the better-held molecules, so a weaker one may go sooner, and the last ones later. A method that has no value for it is given r²SCAN+rVV10's in the fates. Those and the uptakes are a freshly dosed layer's, before any co-reactant. A star marks what is bound to the surface, and ·H a molecule or ligand that has taken up a hydrogen.", "rates": {"about": "Rates are by transition-state theory, from each named method's energies on r²SCAN+rVV10's structures, with a value for each temperature. The spread is the range of the methods' logarithms. rev-vdW-DF2 and optB88-vdW are close kin, so their agreement shows little. Gases are ideal, with their translation, rigid rotation, symmetry number and spin. Calculated vibrations are r²SCAN+rVV10's harmonic ones, of the whole molecule and of the surface's light atoms that it engages. A small imaginary one counts as real, and any under 50 cm⁻¹ is raised to that. Estimated vibrations come from a rule of ours, which turns a gas's rigid motions into soft vibrations and is fitted to calculated ones, so their prefactors are only typical ones. On 919 calculated states, most of them outside that fit, it misses the free energy's thermal part by 12% on average (about 13-fold in a rate at 280 °C), and by far more with bulky ligands, so it's shifted to match a like calculated state where there is one. For a bulky precursor that is bonded or reacting on an insulator's layer, that shift instead comes from fits of ours to how tightly its structure is held, made on about 4,000 calculated states. With each face left out in turn, they miss those states' thermal part by 5% on average (about threefold in a rate at 250 °C). They're less sure in the most crowded states, and at a top that is no saddle. On a conductor's layer the same fits are used, and are less sure, since they were made on insulators. They're corrected there by half of their mean miss on the clean face, for that precursor or else for others. Every site is taken to cover 0.2 nm², to match the calculated one, to ignore its neighbours and to trap each molecule that strikes it while it's empty. Desorption follows from that by detailed balance. “At once” marks a constant over kT/h, about 10¹³ s⁻¹, where this theory fails and no spread is given. A reaction's rate is how fast an unreacted site is converted for good, if that were its only reaction. A product can fall back until its by-product leaves, or until a further step uses it up, which is assumed to take a second. Only the time that a site spends unreacted is counted, so a rate can exceed that step's. A layer's group that leaves as a molecule counts as lost only once it's in the gas. An H atom that splits off an arriving molecule on a metal is assumed not to return. The rate includes the wait for a molecule, so it can't exceed the collisions, and methods that all reach that limit may still differ on the barrier. Tunnelling, other conformers and a weakly bound molecule's free gliding are left out, so the spread isn't the whole error. These are single steps on an ideal face, and not rates of growth.", "celsius": [150, 250, 350], "pressures_Pa": {"precursor": 10, "inhibitor": 100, "co-reactant": 100}}, "surfaces": {"W(110)": {"is": "bare W(110)", "work_function_eV": {"r²SCAN+rVV10": 4.99}}, "SiO₂": {"is": "amorphous SiO₂ with 4.1 OH per nm²", "note": "This is one patch of 1.5 nm² of one glass, whose sites differ from each other and from other patches'. It has strained small rings, and hollows about 5 Å deep.", "slab's_band_edges_from_the_vacuum_eV": {"r²SCAN+rVV10": {"highest_filled": -8.15, "lowest_empty": -1.93}, "HSE06-D3(BJ)": {"highest_filled": -9.09, "lowest_empty": -1.75}}}}, "precursor_on_the_clean_surfaces": {"W(110)": {"cell": "1.13 nm², 64 atoms before the gas, 3×3 k-points and 510 eV", "doubts": ["Some of these results are doubtful; see the notes after them."], "whole_molecule": {"held_by": "3 bonds between its Hf and the face's W, 7 bonds between its C and the face's W and 2 bonds between its N and the face's W", "shortest_distances_Å": {"its Hf to the face's W": 2.91, "its C to the face's W": 2.22, "its N to the face's W": 2.3}, "its_most_stretched_bond": "Hf–C, by 90%", "bader_charge_of_the_bound_molecule_e": -1.34, "binding_energy_eV": {"r²SCAN+rVV10": -4.46, "rev-vdW-DF2": -3.85, "optB88-vdW": -3.6, "spread": "0.86 eV (19%)"}, "vibrations": "calculated", "desorption": {"log10_prefactor_per_second_at_250_C": 22.3, "log10_rate_constant_per_second": {"r²SCAN+rVV10": [-31.5, -21.2, -14.2], "rev-vdW-DF2": [-24.2, -15.3, -9.3], "optB88-vdW": [-21.2, -12.9, -7.2], "spread": [10.3, 8.3, 7.0]}}}, "fastest_reaction_by_r²SCAN+rVV10_at_250_C": {"equation": "HfCp(NMe₂)₃ → C₁₁H₂₂HfN₃* + H*, by C–H scission", "doubts": ["Its top is the highest structure on the lowest way through all that DFT's search calculated, and may be no true saddle.", "Some of these results are doubtful; see the notes after them."], "sort": "scission of one of its C–H bonds", "lengths_at_its_top_Å": {"C–H, parting": 1.48}, "bader_charge_of_the_gas's_atoms_at_its_end_e": -2.16, "vibrations": "calculated", "log10_prefactor_per_second_at_250_C": 12.9, "notes_on_the_results": {"doubts": ["An approximate top stands in for its transition state, so its rate is rough.", "On its path the molecule comes near its periodic image, so the values include that contact."]}}, "other_reactions": [{"equation": "HfCp(NMe₂)₃ → Hf(C₅H₅)(NMe₂)₂* + NMe₂*", "doubts": ["Some of these results are doubtful; see the notes after them."], "notes_on_the_results": {"doubts": ["On its path the molecule comes near its periodic image, so the values include that contact.", "Its reaction energy is that of a lower form of the product, to which no way was calculated."]}}, {"equation": "HfCp(NMe₂)₃ → Hf(NMe₂)₃* + C₅H₅*", "no_result": "DFT followed it, but its top, its product or its rate was unsound, so its values are left out. As calculated it wasn't clearly faster than those that are given, though it might be."}], "notes_on_the_results": {"doubts": ["The bound molecule comes within 2.2 Å of its periodic image, so its energy includes that contact.", "The bound molecule has a bond far longer than in the gas (Hf–C, by 90%), so it's only loosely called whole. Its binding, and the barriers that count from it, are those of a molecule that has already opened or partly come apart."]}}, "SiO₂": {"cell": "1.45 nm², 101 atoms before the gas, 1×1 k-points and 540 eV", "doubts": ["Some of these results are doubtful; see the notes after them."], "whole_molecule": {"held_by": "1 hydrogen bond between its N and the face's H", "shortest_distances_Å": {"its N to the face's H": 1.6}, "its_most_stretched_bond": "Hf–N, by 5%", "bader_charge_of_the_bound_molecule_e": 0.15, "binding_energy_eV": {"r²SCAN+rVV10": -1.3, "rev-vdW-DF2": -1.15, "optB88-vdW": -1.51, "HSE06-D3(BJ)": -1.37, "ωB97M-V": -1.32, "spread": "0.36 eV (28%)"}, "vibrations": "calculated", "desorption": {"log10_prefactor_per_second_at_250_C": 20.6, "log10_rate_constant_per_second": {"r²SCAN+rVV10": [6.2, 9.0, 10.9], "rev-vdW-DF2": [8.0, 10.4, 12.0], "optB88-vdW": [3.7, 6.9, 9.1], "HSE06-D3(BJ)": [5.4, 8.3, 10.3], "ωB97M-V": [6.0, 8.8, 10.7], "spread": [4.3, 3.5, 2.9]}}}, "fastest_reaction_by_r²SCAN+rVV10_at_250_C": {"equation": "O–H* + HfCp(NMe₂)₃ → O–Hf(C₅H₅)(NMe₂)₂* + HNMe₂", "sort": "exchange of its NMe₂ with the face's O–H", "lengths_at_its_top_Å": {"O–H, parting": 1.85, "H–N, forming": 1.02, "Hf–O, forming": 2.92}, "reaction_energy_with_the_by_product_in_the_gas_eV": {"r²SCAN+rVV10": -1.74, "rev-vdW-DF2": -1.66, "optB88-vdW": -1.95, "HSE06-D3(BJ)": -1.9, "ωB97M-V": -1.85, "spread": "0.29 eV (17%)"}, "desorption_barrier_of_the_by_product_eV": {"r²SCAN+rVV10": 0.58, "rev-vdW-DF2": 0.46, "optB88-vdW": 0.57, "HSE06-D3(BJ)": 0.44, "ωB97M-V": 0.62, "spread": "0.18 eV (31%)"}, "vibrations": "calculated"}, "other_reactions": [{"equation": "O–H* + HfCp(NMe₂)₃ → O–Hf(NMe₂)₃* + CpH", "doubts": ["Some of these results are doubtful; see the notes after them."], "r²SCAN+rVV10": {"reaction_energy_with_the_by_product_in_the_gas_eV": -0.67}, "notes_on_the_results": {"doubts": ["Another proposed path, which might be lower, came to nothing in DFT."]}}], "notes_on_the_results": {"doubts": ["One of its paths starts from a minimum at about -1.8 eV in r²SCAN+rVV10, which lies below the bound molecule but wasn't counted as whole. A molecule that settles there is held more firmly, and may face higher barriers, than is given."]}}}, "inhibitor_on_the_clean_surfaces": {"W(110)": {"cell": "1.13 nm², 64 atoms before the gas, 3×3 k-points and 510 eV", "doubts": ["Some of these results are doubtful; see the notes after them."], "whole_molecule": {"held_by": "1 bond between its N and the face's W", "shortest_distances_Å": {"its N to the face's W": 2.41}, "its_most_stretched_bond": "Si–N, by 6%", "bader_charge_of_the_bound_molecule_e": -0.13, "binding_energy_eV": {"r²SCAN+rVV10": -1.73, "rev-vdW-DF2": -1.41, "optB88-vdW": -1.49, "spread": "0.32 eV (18%)"}, "vibrations": "calculated", "desorption": {"log10_prefactor_per_second_at_250_C": 20.3, "log10_rate_constant_per_second": {"r²SCAN+rVV10": [-0.1, 3.9, 6.5], "rev-vdW-DF2": [3.7, 6.9, 9.1], "optB88-vdW": [2.8, 6.2, 8.4], "spread": [3.8, 3.0, 2.6]}}}, "fastest_reaction_by_r²SCAN+rVV10_at_250_C": {"equation": "SiMe₂(nBu)(NMe₂) → C₈H₂₀NSi* + H*, by C–H scission", "doubts": ["Some of these results are doubtful; see the notes after them."], "sort": "scission of one of its C–H bonds", "lengths_at_its_top_Å": {"C–H, parting": 1.39}, "bader_charge_of_the_gas's_atoms_at_its_end_e": -1.18, "reaction_energy_eV": {"r²SCAN+rVV10": -2.93, "rev-vdW-DF2": -2.44, "optB88-vdW": -2.37, "spread": "0.56 eV (19%)"}, "vibrations": "calculated", "log10_prefactor_per_second_at_250_C": 12.2, "notes_on_the_results": {"doubts": ["On its path the molecule comes near its periodic image, so the values include that contact.", "Its reaction energy is that of a lower form of the product, to which no way was calculated."]}}, "other_reactions": [{"equation": "SiMe₂(nBu)(NMe₂) → SiMe₂(nBu)* + NMe₂*", "doubts": ["Some of these results are doubtful; see the notes after them."], "r²SCAN+rVV10": {"reaction_energy_eV": -2.18}, "notes_on_the_results": {"doubts": ["At 250 °C its product mostly falls back.", "Another proposed path, which might be lower, came to nothing in DFT.", "On its path the molecule comes near its periodic image, so the values include that contact."]}}], "notes_on_the_results": {"doubts": ["The bound molecule comes within 2.4 Å of its periodic image, so its energy includes that contact."]}}, "SiO₂": {"cell": "1.45 nm², 101 atoms before the gas, 1×1 k-points and 540 eV", "whole_molecule": {"held_by": "1 hydrogen bond between its N and the face's H", "shortest_distances_Å": {"its N to the face's H": 1.46}, "its_most_stretched_bond": "Si–N, by 4%", "bader_charge_of_the_bound_molecule_e": 0.16, "binding_energy_eV": {"r²SCAN+rVV10": -1.21, "rev-vdW-DF2": -1.17, "optB88-vdW": -1.47, "HSE06-D3(BJ)": -1.28, "ωB97M-V": -1.17, "spread": "0.30 eV (25%)"}, "vibrations": "calculated", "desorption": {"log10_prefactor_per_second_at_250_C": 19.7, "log10_rate_constant_per_second": {"r²SCAN+rVV10": [6.0, 8.6, 10.4], "rev-vdW-DF2": [6.5, 9.0, 10.7], "optB88-vdW": [2.8, 6.1, 8.2], "HSE06-D3(BJ)": [5.1, 7.9, 9.8], "ωB97M-V": [6.4, 9.0, 10.7], "spread": [3.7, 2.9, 2.5]}}}, "fastest_reaction_by_r²SCAN+rVV10_at_250_C": {"equation": "O–H* + SiMe₂(nBu)(NMe₂) → O–SiMe₂(nBu)* + HNMe₂", "sort": "exchange of its NMe₂ with the face's O–H", "lengths_at_its_top_Å": {"O–H, parting": 1.63, "H–N, forming": 1.02, "Si–O, forming": 1.86}, "reaction_energy_with_the_by_product_in_the_gas_eV": {"r²SCAN+rVV10": -1.2, "rev-vdW-DF2": -1.11, "optB88-vdW": -1.33, "HSE06-D3(BJ)": -1.29, "ωB97M-V": -1.23, "spread": "0.22 eV (18%)"}, "desorption_barrier_of_the_by_product_eV": {"r²SCAN+rVV10": 0.33, "rev-vdW-DF2": 0.29, "optB88-vdW": 0.4, "HSE06-D3(BJ)": 0.33, "ωB97M-V": 0.34, "spread": "0.11 eV (33%)"}, "vibrations": "calculated", "log10_prefactor_per_second_at_250_C": 11.9}, "other_reactions": [{"equation": "SiMe₂(nBu)(NMe₂) → SiC₈H₂₁N(H)*, with what it took from the face in brackets", "doubts": ["Some of these results are doubtful; see the notes after them."], "r²SCAN+rVV10": {"reaction_energy_eV": -1.52}, "notes_on_the_results": {"doubts": ["At 250 °C its product mostly falls back.", "Its saddle is very loose, or another motion's."]}}]}}, "inhibitor_layers": {"W(110)": {"form": "a layer of SiC₈H₂₀N from SiMe₂(nBu)(NMe₂), held by C–W and N–W bonds (SiMe₂(nBu)(NMe₂) → SiC₈H₂₀N* + ½ H₂)", "molecules_in_the_cell": 3, "molecules_per_nm2": 2.0, "height_Å": 7.8, "bonds_to_the_face": {"C–W": {"for_each_molecule": 2.0, "mean_Å": 2.35}, "N–W": {"for_each_molecule": 1.0, "mean_Å": 2.41}}, "share_of_the_face_hidden_from_above": 0.92, "widest_opening_from_above_Å": 1.4, "widest_opening_with_one_missing_Å": 3.5, "energy_of_adding_the_first_eV": {"r²SCAN+rVV10": -1.93, "rev-vdW-DF2": -1.65, "optB88-vdW": -1.64, "spread": "0.29 eV (15%)"}, "loss_by_heat": {"equation": "C₈H₂₀NSi* → CH₂* + C₇H₁₈NSi*", "doubts": ["Only the scission of one of each molecule's Si–C bonds was searched. Its other bonds may part far sooner.", "Some of these results are doubtful; see the notes after them."], "reaction_energy_eV": {"rev-vdW-DF2": -0.82, "optB88-vdW": -0.72}, "vibrations": "calculated and estimated", "log10_rate_of_crossing_its_top_per_molecule_per_second": {"rev-vdW-DF2": [11.1, 11.4, 11.6], "optB88-vdW": [10.1, 10.6]}, "notes_on_the_results": {"doubts": ["By r²SCAN+rVV10 at 250 °C its product mostly falls back, so its rate of crossing is an upper limit on its decomposing by this path.", "In C₈H₂₀NSi* → CH₂* + C₇H₁₈NSi* nothing was followed to the gas. Its products lie where the path ended, which may be far above their lowest places. So the molecule may decompose nearly as fast as it crosses that top."]}}, "loss_by_H₂O": {"equation": "C₈H₂₀NSi* + H₂O → SiMe₂(nBu)(NMe₂) + OH*", "doubts": ["Some of these results are doubtful; see the notes after them."], "reaction_energy_with_the_by_product_in_the_gas_eV": {"rev-vdW-DF2": 0.17, "optB88-vdW": 0.27}, "vibrations": "calculated", "log10_rate_per_molecule_per_second": {"rev-vdW-DF2": [-4.4, -3.2, -2.4], "optB88-vdW": [-4.1, -2.2]}, "notes_on_the_results": {"doubts": ["A stretch of its way has no located saddle, and a higher one may lie there.", "The layer is crowded, in that its weakest molecule gains 1.0 eV less than a lone one in r²SCAN+rVV10. Any one molecule's loss can relieve that, so a fast loss may only thin the layer."]}}}, "SiO₂": {"form": "a layer of SiC₆H₁₅ from SiMe₂(nBu)(NMe₂), held by Si–O bonds, in place of some of the face's H (SiMe₂(nBu)(NMe₂) + H* → SiC₆H₁₅* + C₂H₇N)", "molecules_in_the_cell": 3, "molecules_per_nm2": 2.1, "height_Å": 4.3, "bonds_to_the_face": {"Si–O": {"for_each_molecule": 1.0, "mean_Å": 1.68}}, "share_of_the_face_hidden_from_above": 0.86, "widest_opening_from_above_Å": 1.8, "widest_opening_with_one_missing_Å": 5.6, "face's_protons_left_in_the_cell": {"O–H": 3}, "energy_of_adding_the_first_eV": {"r²SCAN+rVV10": -1.31, "rev-vdW-DF2": -1.19, "optB88-vdW": -1.46, "HSE06-D3(BJ)": -1.39, "ωB97M-V": -1.35, "spread": "0.27 eV (21%)"}, "loss_by_heat": {"equation": "C₆H₁₅OSi* + H* → C₆H₁₆OSi", "doubts": ["Some of these results are doubtful; see the notes after them."], "reaction_energy_with_the_by_product_in_the_gas_eV": {"r²SCAN+rVV10": 2.97, "rev-vdW-DF2": 2.71, "optB88-vdW": 3.21, "HSE06-D3(BJ)": 3.0, "ωB97M-V": 3.1, "spread": "0.50 eV (17%)"}, "vibrations": "calculated and estimated", "log10_rate_per_molecule_per_second": {"r²SCAN+rVV10": [-14.3, -7.8, -3.7], "rev-vdW-DF2": [-11.2, -5.3, -1.9], "optB88-vdW": [-17.1, -10.1, -5.3], "HSE06-D3(BJ)": [-14.7, -8.1, -3.7], "ωB97M-V": [-15.8, -9.0, -4.5], "spread": [5.9, 4.8, 3.4]}, "notes_on_the_results": {"doubts": ["A stretch of its way has no located saddle, and a higher one may lie there.", "Its top has no imaginary vibration among the atoms that were moved, so it's very flat, or needs more of the face to move.", "One of its bonds parts where no saddle was located, so its saddle is that of another stage."]}}, "loss_by_H₂O": {"equation": "C₆H₁₅Si* + H₂O → C₆H₁₆OSi + H*", "doubts": ["Some of these results are doubtful; see the notes after them."], "reaction_energy_with_the_by_product_in_the_gas_eV": {"r²SCAN+rVV10": 0.84, "rev-vdW-DF2": 0.82, "optB88-vdW": 1.13, "HSE06-D3(BJ)": 0.98, "ωB97M-V": 0.97, "spread": "0.31 eV (37%)"}, "vibrations": "calculated", "log10_rate_per_molecule_per_second": {"r²SCAN+rVV10": [-10.7, -8.4, -6.9], "rev-vdW-DF2": [-10.5, -8.3, -6.7], "optB88-vdW": [-10.1, -8.0, -6.5], "HSE06-D3(BJ)": [-12.3, -9.7, -8.0], "ωB97M-V": [-11.2, -8.9, -7.3], "spread": [2.2, 1.7, 1.5]}, "notes_on_the_results": {"doubts": ["A stretch of its way has no located saddle, and a higher one may lie there."]}}}}, "precursor_on_a_full_layer": {"W(110)": {"note": "These take the layer as given, though r²SCAN+rVV10 doesn't show it to stay at 150 or 250 or 350 °C.", "cell": "1.48 nm², with 174 atoms in the slab and its layer, 2×2 k-points and a cutoff of 510 eV", "not_searched": ["The clean face's reaction HfCp(NMe₂)₃ → Hf(NMe₂)₃* + C₅H₅* wasn't searched here."], "whole_molecule": {"held_by": "no bond or hydrogen bond, going by distances", "shortest_distances_Å": {"its H to an inhibitor's H": 2.19}, "height_of_its_Hf_above_the_undisturbed_layer's_highest_heavy_atom_Å": 0.1, "bader_charge_of_the_bound_molecule_e": 0.02, "binding_energy_eV": {"r²SCAN+rVV10": -0.99, "rev-vdW-DF2": -0.83, "optB88-vdW": -1.23, "spread": "0.40 eV (40%)"}, "vibrations": "estimated", "desorption": {"log10_prefactor_per_second_at_250_C": 19.1, "log10_rate_constant_per_second": {"r²SCAN+rVV10": [8.6, 10.6, 12.0], "rev-vdW-DF2": [10.5, 12.2, "at once"], "optB88-vdW": [5.8, 8.4, 10.1], "spread": [4.7, 3.8, null]}}}, "fastest_reaction_by_r²SCAN+rVV10_at_250_C": {"equation": "HfCp(NMe₂)₃ → C₁₁H₂₂HfN₃* + H*, by C–H scission", "doubts": ["Some of these results are doubtful; see the notes after them."], "sort": "scission of one of its C–H bonds", "lengths_at_its_top_Å": {"C–H, parting": 1.83}, "reaction_energy_eV": {"r²SCAN+rVV10": -0.09, "rev-vdW-DF2": 0.15, "optB88-vdW": -0.19, "spread": "0.34 eV"}, "vibrations": "estimated", "log10_prefactor_per_second_at_250_C": 11.1, "notes_on_the_results": {"doubts": ["By r²SCAN+rVV10 at 250 °C its H could return within a second, so its rate holds only if that H is carried off.", "Its product has a HfC₁₁H₂₂N₃ with no bond to the face or the layer. Whether that would stay wasn't calculated."]}}}, "SiO₂": {"cell": "1.45 nm², with 164 atoms in the slab and its layer, 1×1 k-points and a cutoff of 540 eV", "not_searched": ["The clean face's reaction O–H* + HfCp(NMe₂)₃ → O–Hf(NMe₂)₃* + CpH wasn't searched here."], "whole_molecule": {"held_by": "no bond or hydrogen bond, going by distances", "shortest_distances_Å": {"its H to an inhibitor's H": 2.13}, "height_of_its_Hf_above_the_undisturbed_layer's_highest_heavy_atom_Å": -0.1, "bader_charge_of_the_bound_molecule_e": 0.01, "binding_energy_eV": {"r²SCAN+rVV10": -0.76, "rev-vdW-DF2": -0.71, "optB88-vdW": -1.1, "HSE06-D3(BJ)": -0.83, "ωB97M-V": -0.92, "spread": "0.39 eV (51%)"}, "vibrations": "estimated", "desorption": {"log10_prefactor_per_second_at_250_C": 19.1, "log10_rate_constant_per_second": {"r²SCAN+rVV10": [11.4, 12.9, "at once"], "rev-vdW-DF2": [12.0, "at once", "at once"], "optB88-vdW": [7.3, 9.6, 11.1], "HSE06-D3(BJ)": [10.5, 12.2, "at once"], "ωB97M-V": [9.5, 11.3, 12.6], "spread": [4.7, null, null]}}}, "fastest_reaction_by_r²SCAN+rVV10_at_250_C": {"equation": "O–H* + HfCp(NMe₂)₃ → O–Hf(C₅H₅)(NMe₂)₂* + HNMe₂", "doubts": ["Some of these results are doubtful; see the notes after them."], "sort": "exchange of its NMe₂ with the face's O–H", "lengths_at_its_top_Å": {"O–H, parting": 1.26, "H–N, forming": 1.26, "Hf–O, forming": 3.64}, "reaction_energy_with_the_by_product_in_the_gas_eV": {"r²SCAN+rVV10": -0.67, "rev-vdW-DF2": -0.49, "optB88-vdW": -0.86, "HSE06-D3(BJ)": -0.74, "ωB97M-V": -0.93, "spread": "0.44 eV (66%)"}, "desorption_barrier_of_the_by_product_eV": "The products lie under 0.1 eV higher apart than where the path ended, which may be a strained state.", "vibrations": "calculated and estimated", "log10_prefactor_per_second_at_250_C": 10.9, "notes_on_the_results": {"doubts": ["Its saddle wasn't followed down to the reactants and the products."]}}}}, "precursor_on_a_layer_with_one_molecule_missing": {"W(110)": {"note": "These take the layer as given, though r²SCAN+rVV10 doesn't show it to stay at 150 or 250 or 350 °C.", "cell": "1.48 nm², with 144 atoms in the slab and its layer, 2×2 k-points and a cutoff of 510 eV", "doubts": ["Some of these results are doubtful; see the notes after them."], "not_searched": ["The clean face's reaction HfCp(NMe₂)₃ → Hf(NMe₂)₃* + C₅H₅* wasn't searched here."], "whole_molecule": {"held_by": "no bond or hydrogen bond, going by distances", "shortest_distances_Å": {"its H to the face's W": 3.07}, "height_of_its_Hf_above_the_undisturbed_layer's_highest_heavy_atom_Å": 1.4, "bader_charge_of_the_bound_molecule_e": -0.03, "binding_energy_eV": {"r²SCAN+rVV10": -0.98, "rev-vdW-DF2": -0.82, "optB88-vdW": -1.17, "spread": "0.35 eV (36%)"}, "vibrations": "estimated", "desorption": {"log10_prefactor_per_second_at_250_C": 19.1, "log10_rate_constant_per_second": {"r²SCAN+rVV10": [8.8, 10.8, 12.1], "rev-vdW-DF2": [10.7, 12.3, "at once"], "optB88-vdW": [6.4, 8.9, 10.5], "spread": [4.3, 3.4, null]}}}, "other_reactions": [{"doubts": ["Some of these results are doubtful; see the notes after them."], "r²SCAN+rVV10": {"reaction_energy_eV": -2.37}, "notes_on_the_results": {"doubts": ["Its top is a constrained structure, and no saddle.", "Its top is a structure with its reacting bonds held near the proposed lengths, since DFT's own scan from there met no smooth crest (a tenth of such scans rose by over 0.2 eV and then fell).", "Other bonds changed too, or an inhibitor was pushed up, and the energies include that."]}}, {"equation": "[C₈H₂₀NSi]* + HfCp(NMe₂)₃ → NMe₂* + [C₈H₂₀NSi]Hf(C₅H₅)(NMe₂)₂*, where the inhibitor's group is in square brackets", "r²SCAN+rVV10": {"reaction_energy_eV": -0.51}}], "notes_on_the_results": {"doubts": ["The whole precursor also has a lower state between the inhibitors. The rates don't wait in it, and so may be too high where it's cool."]}}, "SiO₂": {"cell": "1.45 nm², with 143 atoms in the slab and its layer, 1×1 k-points and a cutoff of 540 eV", "not_searched": ["The clean face's reaction O–H* + HfCp(NMe₂)₃ → O–Hf(NMe₂)₃* + CpH wasn't searched here."], "whole_molecule": {"held_by": "hydrogen bonding of its N to the face's H", "shortest_distances_Å": {"its N to the face's H": 1.65}, "height_of_its_Hf_above_the_undisturbed_layer's_highest_heavy_atom_Å": -1.0, "bader_charge_of_the_bound_molecule_e": 0.09, "binding_energy_eV": {"r²SCAN+rVV10": -1.05, "rev-vdW-DF2": -0.95, "optB88-vdW": -1.34, "HSE06-D3(BJ)": -1.1, "ωB97M-V": -1.08, "spread": "0.39 eV (37%)"}, "vibrations": "estimated", "desorption": {"log10_prefactor_per_second_at_250_C": 19.1, "log10_rate_constant_per_second": {"r²SCAN+rVV10": [8.0, 10.1, 11.5], "rev-vdW-DF2": [9.1, 11.0, 12.3], "optB88-vdW": [4.4, 7.3, 9.1], "HSE06-D3(BJ)": [7.3, 9.6, 11.1], "ωB97M-V": [7.5, 9.8, 11.2], "spread": [4.7, 3.7, 3.2]}}}, "fastest_reaction_by_r²SCAN+rVV10_at_250_C": {"equation": "O–H* + HfCp(NMe₂)₃ → O–Hf(C₅H₅)(NMe₂)₂* + HNMe₂", "doubts": ["Some of these results are doubtful; see the notes after them."], "sort": "exchange of its NMe₂ with the face's O–H", "lengths_at_its_top_Å": {"O–H, parting": 1.18, "H–N, forming": 1.31, "Hf–O, forming": 3.75}, "reaction_energy_with_the_by_product_in_the_gas_eV": {"r²SCAN+rVV10": -1.47, "rev-vdW-DF2": -1.36, "optB88-vdW": -1.7, "HSE06-D3(BJ)": -1.61, "ωB97M-V": -1.61, "spread": "0.34 eV (23%)"}, "desorption_barrier_of_the_by_product_eV": {"r²SCAN+rVV10": 0.57, "rev-vdW-DF2": 0.39, "optB88-vdW": 0.56, "HSE06-D3(BJ)": 0.39, "ωB97M-V": 0.7, "spread": "0.31 eV (54%)"}, "vibrations": "calculated and estimated", "log10_prefactor_per_second_at_250_C": 11.7, "notes_on_the_results": {"doubts": ["Its saddle wasn't followed down to the reactants and the products."]}}}}, "comparison": {"about": "These are calculated steps on ideal slabs, and no forecast of whether or where a film grows, even where the methods agree. A rule that we built on such steps called 22 of 50 published cases of selective deposition rightly (44%), where always saying “no selectivity” gets 25. What follows comes from the same states as the rates above. The precursor's uptake is how often an empty site gains it for at least a second. Where the bound molecule stays that long, every collision is assumed to count, less any that a calculated saddle before that state turns back. Otherwise it's the collisions times the chance of its likeliest reaction that leaves its central atom there. It has a range where a product can fall back or carry that atom off, or where the whole molecule, if it ignored its neighbours, would fill most sites but leaves within a second, as the further step that uses that state up takes a second or no time. Where r²SCAN+rVV10 has a by-product leave within that second, its calculated exit is the further step, and gives no range. By our own criterion the inhibitor stays where a lone molecule takes the layer's form within 100 s at 100 Pa, and then can't return to the gas within a second. A form that loses an H to a metal, or an acidic one to a bare metallic nitride's N or a metal's adsorbed O (whose hop to the metal is assumed), stays instead unless it's over 0.2 eV uphill in free energy, with that H adsorbed or gone as H₂ at 0.1 Pa, and always where we lack the H's energy. The layer is then taken to be complete, unless heat removes one of its molecules, or takes one over the top of a scission on a metal (other than a β hydrogen's), within a second, which may only thin it, and the precursor then has no rate. Nor has it where a form that wouldn't last crosses such a top, or loses one of two fragments other than H, sooner than it returns to the gas. Otherwise, where no form stays the surface is taken to be clean, though a few molecules may still break there, and where only another form does, whose layer wasn't calculated, the precursor has no rate. A layer is full by our own cut-off on what a further molecule gains, and a missing molecule's site is as it was before the inhibitor came. Further bonds, cross-links and reactions of a molecule's leftover ligands are left out, and only a few sorts of loss were searched. A form that has given off a by-product is assumed not to return, though on a hydroxylated oxide it might, by taking a neighbouring OH's proton.", "the_inhibitor's_fate": {"W(110)": {"note": "These leave out a possible way of decomposing, which wasn't searched.", "r²SCAN+rVV10": ["thins or decomposes", "thins or decomposes", "thins or decomposes"], "rev-vdW-DF2": ["thins or decomposes", "thins or decomposes", "thins or decomposes"], "optB88-vdW": ["thins or decomposes", "thins or decomposes", "thins or decomposes"]}, "SiO₂": {"r²SCAN+rVV10": ["stays", "stays", "stays"], "rev-vdW-DF2": ["stays", "stays", "stays"], "optB88-vdW": ["stays", "stays", "stays"], "HSE06-D3(BJ)": ["stays", "stays", "stays"], "ωB97M-V": ["stays", "stays", "stays"]}}, "log10_of_the_precursor's_uptake_on_W(110)_over_that_on_SiO₂": {"without the inhibitor": {"r²SCAN+rVV10": [0.0, 0.0, 0.0], "rev-vdW-DF2": [0.0, 0.0, 0.0], "optB88-vdW": [0.0, 0.0, 0.0], "spread": [0.0, 0.0, 0.0]}}, "at_250_C": {"without the inhibitor": "By r²SCAN+rVV10, on W(110) the precursor binds by 4.5 eV and stays, and is assumed to be taken up at every collision, which is an upper limit, as any barrier on its way in is left out. On W(110) its bound state already has a bond far longer than in the gas, and so is partly reacted. On SiO₂ the precursor is taken up by reacting (O–H* + HfCp(NMe₂)₃ → O–Hf(C₅H₅)(NMe₂)₂* + HNMe₂), at about 10^4 s⁻¹. Its calculated uptake is within tenfold on the two by all 3 methods. It's over 1 s⁻¹ on both by all 3 methods."}}, "run_times": {"about": "Measured hours of all the calculations that this pair draws on, most of which other records share. A card is a GPU.", "programs": ["dft", "dft", "PET-MAD-S 1.6.0", "dft-python", "simple-dftd3 1.7"], "r²SCAN+rVV10": {"core_hours": 2997.47, "card_hours": 0.39}, "rev-vdW-DF2": {"core_hours": 215.84}, "optB88-vdW": {"core_hours": 229.35}, "HSE06-D3(BJ)": {"core_hours": 72.94, "card_hours": 0.11}, "ωB97M-V": {"core_hours": 293.4, "card_hours": 0.22}, "searches, and other runs": {"core_hours": 762.58, "card_hours": 0.29}}}